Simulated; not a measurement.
{"material": "amorphous Hf₀.₈Si₀.₂O₂ on GaN", "family": "amorphous insulators on GaN and silicon carbide", "design": {"channel": "GaN", "host": "Hf", "guest": "Si", "share": 0.2, "nitrogen": 0}, "what": "one cell of amorphous Hf₀.₈Si₀.₂O₂", "formula": "Hf28O70Si7", "method": "Quenched from the melt with the learned potential PET-MAD, which also gave the vibrations, and relaxed with its cell in r²SCAN (our DFT code). The gap with vibrations is from one snapshot, so its difference from the gap at rest is noisy. A gap is at Γ. It passes over one filled level for every 20 anions, and up to as many empty ones that are spread over fewer than ten atoms. The optical permittivity is from r²SCAN in VASP.", "check_against_measurements": {"summary": "Barriers for holes were compared with 18 photoemission values from three groups, mostly of simple oxides on GaN. A change of insulator within one group's values was 0.63 eV off, against 1.03 eV for predicting no change, but among the metal oxides alone it was hardly better than predicting no change. Barriers for electrons failed the same check (1.6 eV off, no better than no change), and oxynitrides, the interface's own dipole and the other properties are unchecked.", "properties": {"barrier for holes": {"bar": "missed, with an error in a change of 0.63 eV, where 0.5 was allowed and predicting no change gives 1.03", "least_change_taken_as_resolved": "0.65 eV"}}, "failed": {"barrier for electrons": "an error in a change of 1.63 eV, against a bar of 0.50 and 1.60 for predicting no change"}}, "caveats": ["The hybrid's gaps of these glasses can miss those of real films by about 2 eV either way. Silica's is 9.9 eV against a measured 8.9 (Afanas'ev and Stesmans, 2000), and MgO's barriers on GaN are 2.3 eV for holes and 0.1 for electrons, against a measured 1.2 and 2.8 (Supardan and colleagues, 2019)."], "caution": "Some of these results are doubtful; see the notes after them.", "quench_ps": 13.8, "partly_crystallised": false, "density_g_cm3": 7.239, "optical_permittivity_zz": 3.433, "gap_ev": {"r2scan": 4.661, "hse06": 5.772, "dielectric_dependent_pbe0": 6.93, "dielectric_dependent_pbe0_with_vibrations": 6.595}, "cations": {"Hf": {"anions_around": 6.286, "median_bond_angstrom": 2.106}, "Si": {"anions_around": 4.143, "median_bond_angstrom": 1.634}}, "largest_force_left_ev_angstrom": 0.047, "structure_from_learned_potential": {"lattice_angstrom": [[11.418, 0.0, 0.0], [0.0, 11.418, 0.0], [0.0, 0.0, 11.418]], "sites_fractional": [["O", 0.9165, 0.7112, 0.8195], ["O", 0.3108, 0.3792, 0.4665], ["O", 0.5703, 0.293, 0.4035], ["O", 0.6112, 0.8054, 0.1878], ["O", 0.2864, 0.5346, 0.6762], ["O", 0.2425, 0.6988, 0.4706], ["Hf", 0.9458, 0.1569, 0.7975], ["Hf", 0.6617, 0.9519, 0.5053], ["Hf", 0.1147, 0.5223, 0.6076], ["Hf", 0.4181, 0.8573, 0.1577], ["Hf", 0.4639, 0.4288, 0.3958], ["Hf", 0.5925, 0.6744, 0.317], ["Hf", 0.1851, 0.8264, 0.588], ["O", 0.0565, 0.5197, 0.7801], ["O", 0.1006, 0.1213, 0.7209], ["O", 0.357, 0.6014, 0.8719], ["Hf", 0.0401, 0.1614, 0.0958], ["O", 0.1466, 0.3526, 0.6208], ["O", 0.0945, 0.0258, 0.2142], ["Hf", 0.2357, 0.1715, 0.8276], ["O", 0.9241, 0.618, 0.3617], ["O", 0.9688, 0.3387, 0.0672], ["Si", 0.824, 0.1781, 0.5153], ["Hf", 0.6976, 0.3423, 0.2792], ["O", 0.4761, 0.2235, 0.6868], ["O", 0.3035, 0.0993, 0.9708], ["O", 0.283, 0.7585, 0.7086], ["O", 0.439, 0.6911, 0.2297], ["O", 0.7954, 0.7419, 0.0691], ["O", 0.5953, 0.4897, 0.2787], ["Si", 0.3393, 0.9719, 0.9176], ["Hf", 0.7484, 0.1218, 0.1063], ["O", 0.3845, 0.0207, 0.2296], ["Hf", 0.6149, 0.5697, 0.6178], ["O", 0.0791, 0.427, 0.2497], ["O", 0.221, 0.8919, 0.9063], ["O", 0.9932, 0.574, 0.1099], ["O", 0.0737, 0.0367, 0.4489], ["Hf", 0.4213, 0.0507, 0.6155], ["O", 0.0309, 0.8346, 0.0353], ["O", 0.3914, 0.3198, 0.2678], ["O", 0.4416, 0.9089, 0.9899], ["O", 0.2871, 0.9581, 0.5291], ["Hf", 0.8126, 0.3452, 0.9625], ["O", 0.8613, 0.0059, 0.7839], ["O", 0.8668, 0.1648, 0.9758], ["O", 0.172, 0.2388, 0.1636], ["Hf", 0.9539, 0.9819, 0.3206], ["O", 0.2381, 0.6167, 0.2732], ["O", 0.2834, 0.1801, 0.627], ["Hf", 0.9516, 0.4211, 0.391], ["O", 0.2694, 0.1533, 0.3837], ["O", 0.2569, 0.8112, 0.1105], ["Si", 0.052, 0.4471, 0.1128], ["O", 0.3305, 0.8363, 0.3295], ["O", 0.1086, 0.5043, 0.4387], ["O", 0.3544, 0.0183, 0.7802], ["O", 0.0828, 0.1665, 0.9245], ["O", 0.8913, 0.1159, 0.2045], ["O", 0.1699, 0.4435, 0.0339], ["Hf", 0.8555, 0.6704, 0.5125], ["O", 0.5151, 0.0623, 0.4554], ["O", 0.674, 0.2629, 0.8761], ["O", 0.9227, 0.4977, 0.5732], ["O", 0.1413, 0.6715, 0.9456], ["O", 0.2794, 0.3428, 0.8187], ["Hf", 0.2242, 0.9842, 0.339], ["Hf", 0.2122, 0.315, 0.3117], ["Hf", 0.939, 0.6891, 0.9943], ["Si", 0.3635, 0.647, 0.7385], ["O", 0.5664, 0.9557, 0.6454], ["O", 0.0615, 0.276, 0.4087], ["Hf", 0.0961, 0.6668, 0.3589], ["Si", 0.7411, 0.8476, 0.143], ["O", 0.6104, 0.8156, 0.422], ["Hf", 0.2062, 0.5137, 0.8851], ["O", 0.8151, 0.0555, 0.439], ["Hf", 0.3397, 0.3514, 0.6412], ["O", 0.771, 0.6459, 0.6719], ["O", 0.9379, 0.1858, 0.5999], ["O", 0.447, 0.6154, 0.4206], ["Hf", 0.9031, 0.8557, 0.7182], ["O", 0.0605, 0.8939, 0.6837], ["O", 0.5023, 0.4328, 0.585], ["Hf", 0.1172, 0.1775, 0.5486], ["O", 0.078, 0.844, 0.3516], ["O", 0.7156, 0.1686, 0.6074], ["O", 0.8256, 0.8792, 0.2553], ["O", 0.8347, 0.518, 0.9296], ["O", 0.0366, 0.6992, 0.558], ["O", 0.7172, 0.9612, 0.0621], ["Si", 0.3372, 0.6903, 0.3467], ["O", 0.8147, 0.2917, 0.4291], ["O", 0.8194, 0.8445, 0.5583], ["O", 0.7168, 0.3045, 0.1057], ["Hf", 0.467, 0.1571, 0.3123], ["Hf", 0.8728, 0.5212, 0.7584], ["Hf", 0.6367, 0.2807, 0.7139], ["O", 0.8917, 0.3299, 0.7978], ["O", 0.6928, 0.6014, 0.4615], ["O", 0.7009, 0.4449, 0.7104], ["O", 0.8388, 0.4329, 0.2641], ["O", 0.4949, 0.6639, 0.6933], ["O", 0.6238, 0.1519, 0.2324], ["Si", 0.1663, 0.8022, 0.0021]]}, "structure_after_r2scan": {"lattice_angstrom": [[11.242, 0.347, -0.304], [0.347, 11.103, -0.088], [-0.304, -0.088, 11.624]], "sites_fractional": [["O", 0.9195, 0.7107, 0.8151], ["O", 0.3201, 0.3798, 0.4742], ["O", 0.5775, 0.2855, 0.4058], ["O", 0.6111, 0.7968, 0.1966], ["O", 0.2961, 0.5206, 0.6777], ["O", 0.2245, 0.6855, 0.4564], ["Hf", 0.9522, 0.1593, 0.8136], ["Hf", 0.6744, 0.9577, 0.5116], ["Hf", 0.1215, 0.5534, 0.6045], ["Hf", 0.4126, 0.8438, 0.1571], ["Hf", 0.4675, 0.4281, 0.405], ["Hf", 0.5995, 0.6613, 0.3221], ["Hf", 0.1543, 0.8433, 0.543], ["O", 0.0686, 0.5194, 0.7702], ["O", 0.105, 0.1444, 0.7361], ["O", 0.3431, 0.6175, 0.8665], ["Hf", 0.0388, 0.1668, 0.1045], ["O", 0.1517, 0.3578, 0.6134], ["O", 0.0967, 0.021, 0.2222], ["Hf", 0.2466, 0.1652, 0.8415], ["O", 0.9127, 0.6182, 0.3681], ["O", 0.9617, 0.3526, 0.0717], ["Si", 0.823, 0.1778, 0.5138], ["Hf", 0.6953, 0.3356, 0.2743], ["O", 0.4827, 0.2095, 0.682], ["O", 0.3246, 0.0786, 0.9765], ["O", 0.2358, 0.734, 0.6761], ["O", 0.438, 0.6835, 0.2409], ["O", 0.7856, 0.749, 0.0573], ["O", 0.5846, 0.4832, 0.2765], ["Si", 0.3508, 0.9477, 0.9144], ["Hf", 0.7428, 0.1271, 0.0951], ["O", 0.3937, 0.0106, 0.2325], ["Hf", 0.6086, 0.5819, 0.6189], ["O", 0.0706, 0.4441, 0.2525], ["O", 0.2235, 0.8823, 0.8963], ["O", 0.0072, 0.603, 0.1285], ["O", 0.0927, 0.026, 0.4522], ["Hf", 0.4252, 0.0326, 0.6192], ["O", 0.0209, 0.8553, 0.0115], ["O", 0.389, 0.326, 0.2752], ["O", 0.4461, 0.8672, 0.9916], ["O", 0.3023, 0.9415, 0.5236], ["Hf", 0.8035, 0.359, 0.9578], ["O", 0.8729, 0.0085, 0.7885], ["O", 0.8669, 0.1722, 0.9774], ["O", 0.1671, 0.244, 0.1818], ["Hf", 0.9538, 0.9803, 0.3178], ["O", 0.2588, 0.5735, 0.2829], ["O", 0.2826, 0.1653, 0.6328], ["Hf", 0.9388, 0.4246, 0.4044], ["O", 0.2904, 0.1606, 0.3841], ["O", 0.2462, 0.8104, 0.1063], ["Si", 0.0497, 0.4582, 0.1137], ["O", 0.3098, 0.8262, 0.3254], ["O", 0.1045, 0.5031, 0.4397], ["O", 0.3684, 0.9996, 0.7835], ["O", 0.0943, 0.1592, 0.9422], ["O", 0.8873, 0.1228, 0.2007], ["O", 0.161, 0.4453, 0.0316], ["Hf", 0.8348, 0.6893, 0.5084], ["O", 0.5178, 0.0537, 0.4545], ["O", 0.6698, 0.2819, 0.8595], ["O", 0.923, 0.5043, 0.5746], ["O", 0.1303, 0.6703, 0.9483], ["O", 0.2881, 0.3359, 0.8266], ["Hf", 0.2397, 0.9987, 0.3388], ["Hf", 0.2104, 0.3346, 0.327], ["Hf", 0.9337, 0.6982, 0.9878], ["Si", 0.3462, 0.6508, 0.7316], ["O", 0.5813, 0.9385, 0.6424], ["O", 0.0608, 0.2744, 0.4096], ["Hf", 0.0845, 0.6382, 0.3192], ["Si", 0.7279, 0.8505, 0.1398], ["O", 0.6724, 0.7947, 0.4299], ["Hf", 0.2085, 0.5104, 0.8857], ["O", 0.8234, 0.0576, 0.4309], ["Hf", 0.3386, 0.3401, 0.6444], ["O", 0.7614, 0.6637, 0.6638], ["O", 0.936, 0.1865, 0.6036], ["O", 0.4571, 0.6235, 0.4353], ["Hf", 0.932, 0.8591, 0.7172], ["O", 0.0753, 0.9237, 0.6703], ["O", 0.5144, 0.4226, 0.5971], ["Hf", 0.1111, 0.1857, 0.5621], ["O", 0.049, 0.8209, 0.3648], ["O", 0.7132, 0.1584, 0.5964], ["O", 0.8253, 0.8868, 0.2417], ["O", 0.8498, 0.5308, 0.9286], ["O", 0.0121, 0.7127, 0.5825], ["O", 0.6856, 0.9676, 0.0638], ["Si", 0.3328, 0.6795, 0.3531], ["O", 0.8091, 0.2972, 0.4353], ["O", 0.8322, 0.8687, 0.5712], ["O", 0.709, 0.3132, 0.096], ["Hf", 0.4713, 0.1569, 0.3134], ["Hf", 0.8782, 0.5299, 0.7518], ["Hf", 0.6349, 0.2906, 0.6959], ["O", 0.8964, 0.3355, 0.8055], ["O", 0.6886, 0.5713, 0.4653], ["O", 0.7083, 0.4577, 0.711], ["O", 0.8329, 0.4282, 0.2656], ["O", 0.4774, 0.6745, 0.6939], ["O", 0.6244, 0.1592, 0.2246], ["Si", 0.159, 0.8069, 0.9918]]}, "notes_on_the_results": {"known_limit": "Against 12 measured cases on GaN and SiC, ten of this method's conduction edges were within about 0.8 eV, as often high as low. MgO's was about 3 eV too low, and that of an oxide of Al and Ti 1.5 eV too high. So a change in the barrier for electrons between insulators was no better than predicting none. "}, "run_times": ["r²SCAN and HSE06 on the channel's crystal in our DFT code (4 atoms): 11 s on 16 vCPUs (Intel Xeon).", "melt, quench and vibrations of the glass with PET-MAD, 6 runs (105 atoms): 2,193 to 2,435 s each on 4 vCPUs (AMD EPYC).", "r²SCAN relaxation of the glass in our DFT code, 6 runs (105 atoms): 224 to 977 s each on 16 vCPUs (AMD EPYC, Intel Xeon).", "levels of the glass in our DFT code, once with HSE06 and twice with dielectric-dependent PBE0, 6 runs (105 atoms): 405 to 776 s each on 16 vCPUs (AMD EPYC, Intel Xeon).", "melt and quench of the insulator on the channel with PET-MAD, 10 runs (282 atoms): 872 to 2,160 s each on 16 vCPUs (AMD EPYC, Intel Xeon).", "r²SCAN relaxation of the stack in our DFT code, 10 runs (372 atoms): 376 to 1,390 s each on 16 vCPUs (AMD EPYC, Intel Xeon)."]}